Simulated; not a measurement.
{"formula": "V10Ge6N", "space_group": "P-31m", "property": "magnetic moments under pressure", "method": {"name": "r²SCAN, from cells of slightly less and more volume with the shape and atoms relaxed, at 0 K", "program": "dft", "known_error": "In our tests of r²SCAN on three strongly magnetic metals, the net moment's fall with pressure was within 12% of the measured one in two of them, but three times too small in YFe₂, and in 29 crystals whose d ln m/d ln V was 1 or more, another meta-GGA found no magnetic order in half, and typically differed by a factor of two in the rest."}, "notes": ["The remaining notes are on the crystal's structure and ground state.", "r²SCAN can give a metal moments that are too large, or that the real one lacks, and can choose the wrong order."], "caution": "The crystal's structure or ground state is in some doubt; see the notes after the results.", "values": {"log_moment_slope_with_log_volume": 8.04, "hydrostatic_bulk_modulus_GPa": 121}, "structure": {"cell": {"a": 7.306, "c": 4.895}, "sites": [["V", "2c", "1/3", "2/3", 0], ["V", "2d", "1/3", "2/3", 0.5], ["V", "6k", 0.2308, 0, 0.2392], ["Ge", "6k", 0.4007, 0, 0.7453], ["N", "1a", 0, 0, 0]], "relaxed_in": "r²SCAN", "starting_structure": "a guess, made by putting other elements into another crystal's structure, and relaxing or resizing it with learned potentials"}, "ground_state": {"method": "r²SCAN", "program": "dft", "energy_above_hull_meV_per_atom": 0, "magnetic_order": "ferrimagnetic", "kind_of_order_is_decided_in_this_method": false}, "notes_on_the_results": {"notes": ["With 2% less and more volume (steps of 0.02 in ln V), and the shape and atoms relaxed, in the same magnetic order, the pressure changes by +2.43 and −2.39 GPa, which is a bulk modulus of 121 GPa. Each 1% of volume changes a by 0.32% and c by 0.35%.", "The integral of the spin density's size, which is 0.73 μB per atom, changes by −18.87% when squeezed and by +13.30% when stretched, so d ln m/d ln V is 8.04. The net moment changes by +0.553 and −0.467 μB per formula unit.", "The remaining notes are on the crystal's structure and ground state.", "The magnetic order is undecided, since the lowest states are too close to rank with confidence.", "In its magnetic order, a distortion shifts atoms by up to 0.02 Å, which is averaged out in the structure that is given."]}, "run_times": {"this_property": ["r²SCAN relaxation in a fixed cell, 7 runs (17 atoms, 490 k-points, spin-polarised): from 41 s (3 steps) to 3.0 min (4 steps) on 16 vCPUs, summing to 15 min."]}}